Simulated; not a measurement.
{"formula": "ZrTiSb2", "space_group": "P2_1", "property": "plasma frequency and Fermi velocity", "method": {"name": "r²SCAN", "program": "The DFT code and BoltzTraP2 26.3.1", "known_error": "In our tests on 28 metals, its plasma frequencies missed the measured ones by 13% in the median and were mostly too high, most of all in the magnets Fe and FeSn, at 1.7 and 2.6 times the measured."}, "notes": ["BoltzTraP2 interpolated the bands from 876 irreducible k-points. The sums over the Fermi surface are at 300 K, without spin–orbit coupling. The plasma frequency is Drude's, unscreened. All electrons are taken to have one mean free path λ, which isn't calculated. Correlations that make electrons heavier are left out."], "values": {"plasma_frequency_eV": 3.49, "rms_fermi_velocity_1e5_m_per_s": 4.49, "resistivity_times_mean_free_path_1e-16_ohm_m2": 18.8, "lowest_plasma_frequency_eV": 3.45, "highest_plasma_frequency_eV": 3.53, "resistivity_times_mean_free_path_along_best_axis_1e-16_ohm_m2": 18.2, "resistivity_times_mean_free_path_along_worst_axis_1e-16_ohm_m2": 19.2}, "structure": {"cell": {"a": 5.541, "b": 5.554, "c": 5.546, "beta": 90.37}, "sites": [["Zr", "2a", 0.144, 0, 0.1079], ["Ti", "2a", 0.3581, 0.2835, 0.6096], ["Sb", "2a", 0.164, 0.7984, 0.59], ["Sb", "2a", 0.3464, 0.4848, 0.0976]], "relaxed_in": "r²SCAN", "starting_structure": "a calculated one from the Open Quantum Materials Database"}, "ground_state": {"method": "r²SCAN", "program": "dft", "energy_above_hull_meV_per_atom": 49, "magnetic_order": "none"}, "notes_on_the_results": {"notes": ["The plasma frequency is 3.53 eV along b, 3.50 along [101] and 3.45 along [10−1], with a root mean square of 3.49. On their own k-mesh, these sums have 0.49 states per eV and atom at the Fermi level.", "The resistivity times λ is 18.2 × 10⁻¹⁶ Ω m² along b, 19.0 at 15° from [101] and 19.2 at 15° from [10−1], with a harmonic mean of 18.8."]}, "run_times": {"this_property": ["r²SCAN single point with band energies, 5 runs (8 atoms, 250 k-points): from 12 s (bands at 128 k-points) to 38 s (bands at 876 k-points) on 16 vCPUs (AMD EPYC), summing to 2.1 min.", "BoltzTraP2, band interpolation and Boltzmann transport, 3 runs (8 atoms, 4 bands): from 3 s (128 irreducible k-points) to 5 s (876 irreducible k-points) on 4 vCPUs (AMD EPYC), summing to 11 s.", "Together these used 35 vCPU-minutes."]}}